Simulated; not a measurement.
{"formula": "RbAlO2", "space_group": "Fd-3m", "property": "effective masses", "method": {"name": "r²SCAN without spin–orbit coupling or phonons, as the bare bands' conductivity masses, averaged over each edge's carriers at 300 K", "program": "The DFT code and BoltzTraP2 26.3.1", "known_error": "In our tests against HSE06 with spin–orbit coupling, r²SCAN's mean masses were 8% off for the electrons of 12 semiconductors and 13% off for the holes of nine, which were mostly too light."}, "notes": ["The distance to the next band is the least at one k-point, among the states within 0.1 eV of the edge.", "The remaining notes are on the crystal's structure and ground state.", "A real form can lie above another if it is made at high pressure or temperature. DFT can also misrank two forms, as r²SCAN puts rutile above anatase, and hcp Co above bcc.", "The gap in r²SCAN is typically 20 to 30% too narrow, by our tests."], "caution": "The crystal's structure or ground state is in some doubt; see the notes after the results.", "values": {"electron_mass_mₑ": 0.4, "electron_density_of_states_mass_mₑ": 0.4, "effective_density_of_conduction_states_at_300_K_per_cm3": 6.3e+18, "conduction_bottom_at": "Γ", "distance_to_the_next_conduction_band_eV": 2.71, "hole_mass_mₑ": 2.0, "hole_density_of_states_mass_mₑ": 11, "effective_density_of_valence_states_at_300_K_per_cm3": 8.9e+20, "valence_top_at": "L", "distance_to_the_next_valence_band_eV": 0.0}, "structure": {"origin_choice": 2, "cell": {"a": 8.024}, "sites": [["Rb", "8a", 0.125, 0.125, 0.125], ["Al", "8b", 0.375, 0.375, 0.375], ["O", "16d", 0.5, 0.5, 0.5]], "relaxed_in": "r²SCAN", "starting_structure": "a calculated one from the Materials Project"}, "ground_state": {"method": "r²SCAN", "program": "dft", "energy_above_hull_meV_per_atom": 22, "magnetic_order": "none"}, "notes_on_the_results": {"notes": ["The valence band comes within 0.02 eV of its top at Γ too.", "The remaining notes are on the crystal's structure and ground state.", "The crystal lies 22 meV per atom above another structure of this formula, one from OQMD in space group Pbca."]}, "run_times": {"this_property": ["r²SCAN single point with band energies, 4 runs (8 atoms, 4×4×4 k-mesh): from 6 s (bands at 22 k-points) to 13 s (bands at 186 k-points) on 4 vCPUs (AMD EPYC), summing to 37 s.", "r²SCAN single point with band energies, 2 runs (8 atoms, 4×4×4 k-mesh, bands at 320 k-points): 6 to 9 s each on 16 vCPUs (AMD EPYC).", "BoltzTraP2, band interpolation and Boltzmann transport (8 atoms, 4 bands, 321 irreducible k-points): 15 s on 4 vCPUs (AMD EPYC).", "Together these used 7.5 vCPU-minutes."]}}